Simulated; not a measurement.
{"formula": "Ba2GaBiO", "space_group": "P2_1/m", "property": "refractive index and optical absorption", "method": {"name": "r²SCAN+rVV10 by independent particles, moved to HSE06's gap, without excitons, local fields, phonons or spin–orbit coupling", "program": "dft", "known_error": "In our tests on 54 crystals with direct gaps over 1.2 eV, it missed the refractive index measured below the gap by 3% on average, while Abbe numbers were about a quarter too high, and absorption near the edge was often only half the measured."}, "notes": ["If p, d or f levels of Bi form a band edge, spin–orbit coupling mixes them, which can brighten a weak or forbidden transition, though not one that parity forbids, and can shrink the spread between polarisations.", "Coordinates of k are in the reciprocal axes of the conventional cell.", "The remaining notes are on the crystal's structure and ground state.", "Without spin–orbit coupling, the gap in r²SCAN+rVV10 of a compound of Pb, Bi or Po can be far wider than the real one, as it is in PbTe and Bi₂Te₃."], "caution": "Some of these results are doubtful; see the notes after them.", "values": {"refractive_index_at_long_wavelengths": 3.36, "electronic_permittivity": 11.3, "refractive_index_at_589_nm": 3.7, "refractive_index_at_589_nm_by_polarisation": {"at 29° from c": 2.92, "at 14° from a": 3.59, "along b": 4.44}, "birefringence_at_long_wavelengths": 0.754, "birefringence_at_589_nm": 1.527, "abbe_number": null, "onset_of_direct_absorption_at_1_per_μm_eV": 0.64, "onset_above_band_gap_eV": 0.23, "onset_of_direct_absorption_at_10_per_μm_eV": 1.48, "direct_absorption_at_589_nm_per_μm": 33, "efficiency_of_an_ideal_solar_cell_0.5_μm_thick_by_direct_absorption_percent": 9.1}, "structure": {"cell": {"a": 6.906, "b": 4.588, "c": 10.061, "beta": 104.83}, "sites": [["Ba", "2e", 0.1881, 0.25, 0.4097], ["Ba", "2e", 0.7008, 0.25, 0.9079], ["Ga", "2e", 0.646, 0.25, 0.3264], ["Bi", "2e", 0.1723, 0.25, 0.7903], ["O", "2e", 0.3727, 0.25, 0.2243]], "relaxed_in": "r²SCAN+rVV10", "starting_structure": "a calculated one from the Alexandria database"}, "ground_state": {"method": "r²SCAN+rVV10", "program": "dft", "energy_above_hull_meV_per_atom": 68, "magnetic_order": "none"}, "notes_on_the_results": {"notes": ["Every transition is moved up by 0.14 eV, which makes the least direct gap 0.62 eV, as in HSE06. The band gap in HSE06 is 0.41 eV, and without phonons nothing is absorbed between the two.", "The transition across r²SCAN+rVV10's least direct gap, at the zone-boundary point k = (0.5, 0, −0.5), is weak: its Kane energy 2|p|²/m is 0.96 eV, as a mean over polarisations. The first transition at that point whose mean Kane energy is 1 eV or more lies 0.81 eV higher.", "Some polarisation reaches 1 per μm at 0.62 eV, and at 0.93 eV all of them do, a spread of 0.31 eV. The first polarisation lies at 37° from c and the last along b, 90° apart.", "Up to 8 eV, the mean ε₂, smoothed by 0.1 eV, has peaks of 12 at 2.2 eV and 11 at 3.1 eV.", "Light of 589 nm lies above the direct gap, so the index there is the real part of a complex one, which we haven't tested and which can change fast with the wavelength. The mean index doesn't rise from 656 nm to 486, where it is 3.57 and 2.97, so it has no Abbe number.", "Sunlight (AM1.5G) offers 66.8 mA/cm² above the band gap of 0.41 eV, of which a film 500 nm thick on a mirror, with no reflection at its front, absorbs 59.4 by direct transitions. With only the radiative loss of a perfect absorber with that gap, a film's efficiency would be 9.1%.", "Spin–orbit coupling, which is left out, narrows the least direct gap by 0.15 eV, and may move the onsets by as much. A solar cell's efficiency could be far from this one.", "The onsets share the error of HSE06's gap. In our tests on 27 semiconductors to which it gave under 1 eV, HSE06 missed the measured gap by 0.2 eV on average."]}, "run_times": {"this_property": ["HSE06 single point with band energies, 2 runs (10 atoms, 50 k-points, bands at 5 k-points): 20 to 21 s each on 16 vCPUs (AMD EPYC).", "r²SCAN+rVV10 single point with independent-particle optics (10 atoms, 120 k-points, 129 bands, k·p interpolation between the k-points): 73 s on 4 vCPUs (AMD EPYC).", "r²SCAN+rVV10 single point with independent-particle optics (10 atoms, 120 k-points, 1 k-point for the optics, 34 empty bands): 18 s on 16 vCPUs (AMD EPYC).", "Together these used 21 vCPU-minutes."]}}